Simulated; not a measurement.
{"formula": "AgIn3P2Se2", "space_group": "P-4m2", "property": "doping limits", "method": {"name": "r²SCAN+rVV10 supercells of the charged native defects, at one k-point, corrected for their size, and set against HSE06's band edges", "program": "VASP 6.6.1, with our DFT code for the band edges and the permittivity, and pydefect 0.10.1 for the correction", "known_error": "Where two crystals' limits differed by 0.75 eV or more, the one with the lower value had reached the higher measured carrier density in 26 of 26 p-type pairs, mostly against three oxides, and 36 of 47 n-type ones, and in wide gaps the limits can be too hopeful by 0.7 eV or more."}, "notes": ["The limits are from vacancies of Ag, In, P and Se; interstitial Ag, In, P and Se; the antisites Se on P, Se on Ag, Se on In, P on Ag, P on In, Ag on Se, Ag on P, In on Se, In on Ag, P on Se, Ag on In and In on P. Net charges are in brackets, with any spin. With its electrons paired, each is taken at its usual charges, or, if it has none, at growing charges of both signs, up to one that is too great for it, and beyond 4 only as far as its ions' full charges lead. Unpaired electrons are tried where one of those states has a level for them. A listed state needn't be the defect's stable one anywhere in the gap, and at a high charge may include carriers that the host traps beside it. The supercell has 64 atoms, and its images lie 11.8 Å apart. There, at one mean-value k-point, away from Γ, VASP relaxed 109 defect structures with PBEsol, and then, with r²SCAN+rVV10, each defect's best at each charge that it held. A relaxation stops, often at its first step in the second functional, once it is predicted to gain under 4 meV more in the first or 8 meV in the second, and that gain is counted. One that runs out of steps may have up to 50 meV left. The size correction (after Kumagai and Oba) uses a static permittivity of 10.3 to 11.2 by axis, from our DFT code's perturbation theory with r²SCAN. That functional gives this crystal a direct gap of only 0.47 eV, so the permittivity is a rough one, from a coarse k-mesh that avoids the points of high symmetry.", "A limit is the Fermi level at which the first of these native defects costs nothing, and says nothing of whether a dopant dissolves or is shallow.", "The remaining notes are on the crystal's structure and ground state.", "r²SCAN+rVV10 puts Cu's and Ag's filled d levels too high, so such a compound's gap is typically 0.6 to 1.1 eV too narrow, and can close."], "structure": {"cell": {"a": 4.175, "c": 12.172}, "sites": [["Ag", "1a", 0, 0, 0], ["In", "1d", 0, 0, 0.5], ["In", "2f", 0.5, 0.5, 0.2597], ["P", "2g", 0, 0.5, 0.3795], ["Se", "2g", 0, 0.5, 0.8686]], "relaxed_in": "r²SCAN+rVV10", "starting_structure": "a calculated one, made by putting other elements into a structure from the Materials Project or the Crystallography Open Database and relaxing it with the learned potential PET-OMat"}, "values": {"host_band_gap_eV": 0.94, "p_type_limit_above_valence_band_eV": 0.45, "n_type_limit_below_conduction_band_eV": -0.07, "growth_for_these_limits": "the only one that competing phases leave"}, "ground_state": {"method": "r²SCAN+rVV10", "program": "our DFT code", "energy_above_hull_meV_per_atom": 12, "magnetic_order": "none"}, "notes_on_the_results": {"notes": ["Aligned by the mean electrostatic potential, HSE06's valence-band top lies 0.33 eV below r²SCAN+rVV10's, and its conduction-band bottom 0.18 eV above r²SCAN+rVV10's, whose gap is 0.42 eV with the supercell's settings. The chemical potentials are bounded by the crystal's competing phases, calculated in our DFT code with r²SCAN+rVV10 at 0 K. Any lower form of its own formula is ignored. These energies put the crystal 12 meV per atom above its competing phases of other formulas, which is within the functional's error, so it is taken as level with them, which narrows the chemical potentials' range or fixes them.", "p-type limit: 0.45 eV, counted from the valence-band top into the gap. With the Fermi level there, In on Ag (2+) and Se on P (+) cost nothing. This is with chemical potentials, counted from the elements at 0 K, of 0.00 eV for Ag, −0.64 eV for In, −0.06 eV for P and −0.70 eV for Se, in equilibrium with elemental Ag, solid AgP₂ from the Materials Project, solid InP from the Materials Project and solid AgIn₅Se₈ (structure by analogy).", "In that growth, with the Fermi level at the valence-band top, the formation energies, in the order in which the donors would pin it, are −0.89 eV for In on Ag (2+), −0.44 eV for Se on P (+), 0.28 eV for interstitial Ag (+), 1.31 eV for interstitial In (3+), 0.89 eV for P on In (2+), 1.18 eV for interstitial In (2+, spin 1/2), 2.16 eV for In on Se (3+), 1.53 eV for the Se vacancy (2+), 1.54 eV for P on Ag (2+), 2.60 eV for interstitial P (3+), 2.01 eV for interstitial P (2+, spin 1/2), 2.12 eV for Ag on P (2+), 1.29 eV for interstitial In (+), 1.39 eV for P on In (+, spin 1/2), 1.40 eV for Ag on Se (+), 1.53 eV for In on Se (+), 1.67 eV for P on Ag (+, spin 1/2), 1.87 eV for Se on Ag (+), 1.94 eV for the P vacancy (+), 2.18 eV for interstitial P (+) and 2.62 eV for Se on In (+). Where a defect costs more at a greater charge, by these energies it never takes that charge with the Fermi level in the gap. For a lower form of interstitial P (3+) there is only a rough estimate from PBEsol, by which it would pin the Fermi level later. In on Ag (2+) has 4 Se at 2.61 Å, where Ag had 4 Se at 2.63 Å.", "n-type limit: −0.07 eV, counted from the conduction-band bottom into the gap, and so inside the band. Only with the Fermi level there would the Ag vacancy (−) cost nothing. By HSE06's edges that is too near the edge to tell whether n-type doping is hindered. This is in the same growth.", "In that growth, with the Fermi level at the conduction-band bottom, the formation energies, in the order in which the acceptors would pin it, are 0.07 eV for the Ag vacancy (−), 0.78 eV for Ag on In (2−), 0.52 eV for P on Se (−), 1.53 eV for the Se vacancy (2−), 2.37 eV for the In vacancy (3−), 3.45 eV for the P vacancy (3−), 3.74 eV for Ag on Se (3−), 5.89 eV for Ag on P (4−), 2.96 eV for the P vacancy (2−, spin 1/2), 4.74 eV for Ag on P (3−, spin 1/2), 3.23 eV for In on P (2−), 1.68 eV for the Se vacancy (−, spin 1/2), 1.78 eV for Ag on Se (−), 3.70 eV for Ag on P (2−), 5.79 eV for interstitial P (3−), 4.03 eV for interstitial Se (2−), 2.04 eV for interstitial P (−), 2.27 eV for In on Se (−), 2.49 eV for the P vacancy (−), 3.09 eV for In on P (−, spin 1/2), 3.27 eV for interstitial Se (−, spin 1/2) and 3.45 eV for Ag on P (−, spin 1/2). Where a defect costs more at a greater charge, by these energies it never takes that charge with the Fermi level in the gap. Around the Ag vacancy (−), its 4 nearest Se (at first 2.63 Å away) move about 0.25 Å inwards.", "The P vacancy (3+), the P vacancy (2+), Se on Ag (3+), Se on Ag (2+), Se on In (3+), Se on In (2+), P on Ag (4+), P on Ag (3+), Ag on Se (3+), Ag on Se (2+), Ag on P (4+), Ag on P (3+), In on Se (5+), In on Se (2+) and In on Se (4+) are left out, since each doesn't hold that charge here, and takes electrons from the valence band or from distant atoms. Interstitial P (2−), Ag on Se (2−), In on Se (3−) and In on Se (2−) are left out, since each doesn't hold that charge here, and gives electrons to the conduction band or to distant atoms. Whether a defect holds a charge was tested only in PBEsol or r²SCAN, so a state that is left out might be held with the Fermi level between r²SCAN's band edge and HSE06's. The n-type limit lies beyond r²SCAN's own band edge, so such a state could pin the Fermi level sooner. A hole or an electron in a wide orbital that is made of a band's own states is taken to move with that band's edge from r²SCAN to HSE06. The formation energies above include that change, which is 0.33 eV for the Se vacancy (−, spin 1/2), 0.37 eV for Ag on P (4−) and 0.18 eV for Ag on P (3−, spin 1/2)."]}, "run_times": {"this_property": ["Our DFT code, r²SCAN single point, 2 runs (8 atoms): 8 s (50 k-points) and 14 s (243 k-points) on 4 vCPUs (AMD EPYC).", "Our DFT code, r²SCAN single point with band energies, 2 runs (8 atoms, 128 k-points): 12 s (bands at 3 k-points) and 20 s (bands at 78 k-points) on 4 vCPUs (AMD EPYC).", "Our DFT code, HSE06 single point, 2 runs (8 atoms, 147 k-points): 49 to 68 s each on 16 vCPUs (AMD EPYC).", "Our DFT code, r²SCAN single point with band energies (8 atoms, 147 k-points, bands at 4 k-points): 12 s on 4 vCPUs (AMD EPYC).", "Our DFT code, r²SCAN DFPT permittivity and Born charges with their ground state (8 atoms, 36 k-points): 3.8 min on 4 vCPUs (AMD EPYC).", "Our DFT code, r²SCAN DFPT Γ-point phonons with their ground state (8 atoms, 36 k-points): 12 min on 4 vCPUs (AMD EPYC).", "pydefect, finite-size charge corrections, 153 runs: 2 to 4 s each on 4 vCPUs, summing to 6.8 min.", "Its runs, timed or not, include those on the perfect crystal, and any on an element, but not those behind its hull of competing phases."]}}